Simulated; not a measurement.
{"formula": "Ag4Au3", "space_group": "C2/m", "property": "relaxed structure and formation energy", "method": {"name": "r²SCAN", "program": "dft", "known_error": "On alloys and other crystals with few anions or none in our tests, it missed measured formation enthalpies by 0.05 eV per atom and volumes by 1.5% on average. Its competing phases and elements may have used any of our builds. Put on one zero, their energies agreed within 0.13 meV per atom in nine of ten, but about one magnetic run in fifty ended in another state."}, "notes": ["A learned potential took the relaxation's first steps, and DFT finished it. No distortion of lower symmetry was looked for, except any that an order of spins or orbitals brings, so the crystal may be unstable against one.", "The values with spin–orbit coupling rest on a further run, with no atom moved. All the others leave it out.", "The hull is built from a list of measured and predicted phases of these elements, in the same method. Most of those were relaxed by a learned potential and then loosely by DFT, which in a few left the potential's cell as it was.", "In our tests the cohesive energies of 22 transition metals missed by 0.4 eV per atom on average, and a compound carries its elements' errors in proportion.", "The states at the Fermi level are averaged over about 0.1 eV.", "A label such as Ag1 counts that element's sites, in the structure's order.", "The formation energy is relative to fcc Ag and fcc Au."], "values": {"formation_energy_eV_per_atom": -0.02, "energy_above_hull_meV_per_atom": 54, "cohesive_energy_eV_per_atom": 3.13, "band_gap_eV": 0.0, "states_at_fermi_level_per_eV_per_atom": 0.24, "unenhanced_sommerfeld_coefficient_mJ_per_K2_per_mol_of_atoms": 0.58, "density_g_per_cm3": 13.63, "volume_Å3_per_atom": 17.8, "magnetic_order": "none", "formation_energy_with_spin_orbit_eV_per_atom": -0.018, "band_gap_with_spin_orbit_eV": 0.0, "states_at_fermi_level_with_spin_orbit_per_eV_per_atom": 0.25, "dimensions_of_bonding": 3, "is_polar": false, "nearest_neighbours_Å": {"Ag–Ag": 2.72, "Ag–Au": 2.77, "Au–Au": 2.79}, "neighbours": {"Ag1": "7 Ag at 2.72 to 3.05 Å and 4 Au (1 at 2.77, 2 at 2.86 and 1 at 2.92 Å)", "Ag2": "8 Ag at 2.83 to 3.24 Å and 5 Au (1 at 2.88, 2 at 2.91 and 2 at 2.95 Å)", "Au1": "6 Ag (2 at 2.77 and 4 at 2.95 Å) and 4 Au (2 at 2.79 and 2 at 2.83 Å)", "Au2": "5 Au (1 at 2.79, 2 at 2.83 and 2 at 2.98 Å) and 6 Ag at 2.86 to 2.92 Å"}, "lowest_mixture_of_other_formulas": [{"formula": "AgAu", "space_group": "P4/mmm", "share_of_atoms": 0.714, "formation_energy_eV_per_atom": -0.079, "structure_is_by_analogy": true}, {"formula": "Ag3Au", "space_group": "Pm-3m", "share_of_atoms": 0.286, "formation_energy_eV_per_atom": -0.059, "structure_is_from": "the Materials Project"}], "energy_above_that_mixture_meV_per_atom": 53}, "structure": {"cell": {"a": 13.934, "b": 2.83, "c": 7.072, "beta": 116.65}, "sites": [["Ag", "4i", 0.0785, 0, 0.7029], ["Ag", "4i", 0.367, 0, 0.6012], ["Au", "2a", 0, 0, 0], ["Au", "4i", 0.2231, 0, 0.1551]], "relaxed_in": "r²SCAN", "before_relaxation": {"source": "a calculated one from the Alexandria database", "space_group": "C2/m", "cell": {"a": 14.098, "b": 2.864, "c": 7.154, "beta": 116.82}, "sites": [["Ag", "4i", 0.0786, 0, 0.7032], ["Ag", "4i", 0.3662, 0, 0.6007], ["Au", "2a", 0, 0, 0], ["Au", "4i", 0.2229, 0, 0.1541]]}}, "notes_on_the_results": {"notes": ["The crystal lies 54 meV per atom above another structure of this formula, one from Alexandria in space group Immm. That structure has a formation energy of −0.074 eV per atom and 17.4 Å³ per atom, and is listed with 7 atoms in its primitive cell. On its own mesh of k-points, that structure's gap is zero in r²SCAN.", "No lower state came from starting with parallel spins."]}, "run_times": {"relaxation_and_ground_state": ["The learned potential PET-MAD, first guess at the structure, which DFT may not use (7 atoms): 21 s on 4 vCPUs (AMD EPYC).", "r²SCAN single point, 4 runs (7 atoms): from 9 s (320 k-points, light settings) to 36 s (320 k-points, spin-polarised, light settings) on 4 vCPUs (Intel Xeon), summing to 71 s.", "r²SCAN single point (7 atoms, 756 k-points): 17 s on 16 vCPUs (Intel Xeon).", "r²SCAN relaxation, 2 runs (7 atoms, 5 steps): 12 s (320 k-points) and 24 s (756 k-points) on 16 vCPUs (Intel Xeon).", "r²SCAN single point with band energies (7 atoms, 432 k-points, bands at 483 k-points): 26 s on 16 vCPUs (Intel Xeon).", "r²SCAN single point with density of states (7 atoms, 180 k-points, 1,440-point k-mesh for the density of states): 14 s on 16 vCPUs (Intel Xeon).", "r²SCAN+SOC single point with density of states (7 atoms, 180 k-points, 1,440-point k-mesh for the density of states): 44 s on 16 vCPUs (Intel Xeon).", "Together these used 43 vCPU-minutes."]}}